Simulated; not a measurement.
{"formula": "OsF7", "space_group": "P-1", "property": "Mössbauer parameters", "of": {"nucleus": "189Os"}, "method": {"name": "r²SCAN+rVV10", "program": "dft", "known_error": "These runs use the DFT code's usual PAW data, as the ground state did."}, "notes": ["The parameters are for atoms at rest. Velocities are for the γ ray of 36.2 keV. The coupling is eQVzz, for the ground level's tabulated quadrupole moment Q of +860 mb (Stone, IAEA, INDC(NDS)-0833, 2021).", "The hyperfine field rests on the calculated magnetic order, leaves out its orbital and dipolar parts, which can be as large, and isn't given as a value. It has hardly been tested at this nucleus, and may be several times off.", "The isomer shift is against a source of ¹⁸⁹Ir, from the density at the nucleus by a straight line that is fitted to the measured shifts of 5 sites. So few sites, none of them in an alloy, make the known error itself unsure, and three of them are complex ions, which we calculated in salts of our own choice. We haven't compared this nucleus's calculated couplings with measured ones.", "Spin–orbit coupling is left out, which can move the gradients at and beside Os. In our tests it moved some heavy elements' by next to nothing, and Bi's in Bi₂Se₃ by over half.", "The gradients are those of the magnetic state, whose order, uneven filling of the orbitals or slight distortion can give a site a gradient or an asymmetry that the structure's symmetry forbids.", "The gradient at Os depends on how its open d shell is filled, which spin–orbit coupling, left out here, can change. In our tests on four salts of Fe with nearly degenerate d orbitals, the splittings were mostly 1.6 to 3 times too large.", "The remaining notes are on the crystal's structure and ground state.", "The ground state's two gaps alone don't show whether spin–orbit coupling has inverted the bands.", "Without a U, the gap in r²SCAN+rVV10 of a compound with moments on an open d shell can be several times too narrow.", "The magnetic orders were compared without spin–orbit coupling, which is strong on Os, and can change which is lowest.", "r²SCAN+rVV10 can choose the wrong magnetic order, or give one to a crystal that really has none."], "caution": "The crystal's structure or ground state is in some doubt; see the notes after the results.", "structure": {"cell": {"a": 4.98, "b": 4.989, "c": 9.329, "alpha": 84.5, "beta": 103.17, "gamma": 115.04}, "sites": [["Os", "2i", 0.2077, 0.3359, 0.2465], ["F", "2i", -0.0075, 0.4119, 0.7929], ["F", "2i", 0.01, 0.7205, 0.6085], ["F", "2i", 0.4247, 0.1827, 0.169], ["F", "2i", 0.1302, 0.9494, 0.8629], ["F", "2i", 0.3126, 0.553, 0.0785], ["F", "2i", 0.2977, 0.0706, 0.3853], ["F", "2i", 0.5461, 0.6255, 0.3524]], "relaxed_in": "r²SCAN+rVV10", "starting_structure": "a guess, made by putting other elements into another crystal's structure, and relaxing or resizing it with learned potentials"}, "values": {"sites": {"Os": {"isomer_shift_mm_per_s": -1.42, "quadrupole_coupling_mm_per_s": 21.5, "Vzz_1e21_V_per_m2": 30.2, "asymmetry": 0.49, "Vzz_axis": "at 88° to its shortest bond (to F)", "contact_hyperfine_field_T": null}}}, "ground_state": {"method": "r²SCAN+rVV10", "program": "dft", "energy_above_hull_meV_per_atom": 0, "magnetic_order": "antiferromagnetic", "kind_of_order_is_decided_in_this_method": false}, "notes_on_the_results": {"notes": ["At Os the calculation gives a contact hyperfine field of size 41.8 T.", "By Löwdin's projections in the DFT code, Os's d orbitals hold 5.05 electrons, and dxy + dx²−y² − (dxz + dyz)/2 − dz² is +0.40, with z along the axis of Vzz. These counts move charge from anions to cations, so they compare only between sites with like neighbours, and to about 0.03 electron. A positive imbalance makes Vzz more positive, but uneven p orbitals, which aren't counted, often outweigh it.", "The remaining notes are on the crystal's structure and ground state.", "The crystal's relaxation moved far from the starting structure.", "The magnetic order is undecided, since the lowest states are too close to rank with confidence."]}, "run_times": {"this_property": ["r²SCAN+rVV10 single point with electric field gradients (32 atoms, 308 k-points, spin-polarised): 1.7 min on 16 vCPUs (Intel Xeon).", "r²SCAN+rVV10 single point with electric field gradients on a coarser k-mesh as a check (32 atoms, 144 k-points, spin-polarised): 2.5 min on 16 vCPUs (Intel Xeon).", "r²SCAN+rVV10 single point (32 atoms, 252 k-points, spin-polarised): 12 min on 16 vCPUs (Intel Xeon).", "Together these used 4.2 vCPU-hours."]}}